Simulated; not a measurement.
{"formula": "AgCoCr4Se8", "space_group": "F-43m", "property": "lattice thermal conductivity", "of": {"temperature_K": 600}, "method": {"name": "the phonons' Boltzmann equation with three-phonon, four-phonon and isotope scattering but none by electrons or spins, and wave-like tunnelling between branches, on forces from r²SCAN", "program": "The DFT code, phono3py 4.13 and FourPhonon 1.3, with our own scripts for the force constants", "known_error": "In our test on six metals, against the lattice's part in published calculations that have the electrons' scattering, three came within 15% and three were about 2 to 4 times too high, and four carbides and nitrides that we checked for their high values were 4 to 9 times too high."}, "notes": ["The crystal is taken as perfectly ordered, and any mixing of its elements on one kind of site, as in a solid solution, would usually lower the conductivity, and greatly if their masses differ widely.", "The conductivity is a mean over directions, for the perfect lattice as it is at 0 K, whether or not that survives to this temperature.", "The force constants were fitted to the forces in 56 randomly displaced supercells, without the long-range forces of Born charges, which need a gap.", "The forces are those of the ferrimagnetic state that was calculated, at 0 K. Heat that the spins carry is left out, and so is their scattering of phonons. That scattering would lower the lattice's part, above all where the spins are disordered.", "In r²SCAN the crystal has no gap, or one of under 0.1 eV. Heat that electrons carry, which is most of a good metal's, is left out, and so is their scattering of phonons. In our test, InAs, InSb and black phosphorus, whose calculated gaps are under 0.1 eV, came within 13% of their measured conductivities. Cu, TiC and θ-TaN came within 15% of the lattice's part in published calculations that have that scattering, but W was 4 times as high. Al was about 2 to 3.5 times as high as published even without it. TiN, HfN, TaC and NbC, which were checked for their high values, were 4 to 9 times as high as published lattice parts.", "The strongest bonds set the cubic forces' share, which says little of a loosely held atom.", "The carriers' medians are weighted by the heat that each mode carries, and that of the free path needn't be the product of the other two. These medians follow whichever modes still carry the heat, so more scattering can raise them.", "Branches are counted from the lowest at each wavevector.", "The phonons' mesh has 729 wavevectors, and a listed mode's share of the heat is that of all its equivalent wavevectors together. The modes nearest Γ also stand for the longer waves that the mesh misses, so their shares, and those of the lowest frequencies, depend on the mesh.", "Tunnelling between branches is in the conductivity, and is left out of the shares of the heat and of the medians.", "An element's sites are numbered in the order in which the structure lists them.", "The heat capacity and the diffusivity too are the vibrations' alone.", "The supercells' electrons are smeared by 0.2 eV, which weakens any anomaly that comes from the Fermi surface.", "Wavevectors q are in the reciprocal axes of the conventional cell.", "The remaining notes are on the crystal's structure and ground state.", "Without a U, r²SCAN can turn an insulating sulfide or selenide with moments into a metal, as r²SCAN did GaV₄S₈ in our tests, though most such metals had no gap in HSE06 either.", "r²SCAN can give a metal moments that are too large, or that the real one lacks, and can choose the wrong order."], "caution": "Some of these results are doubtful; see the notes after them.", "structure": {"cell": {"a": 10.556}, "sites": [["Ag", "4a", 0, 0, 0], ["Co", "4c", 0.25, 0.25, 0.25], ["Cr", "16e", 0.6254, 0.6254, 0.6254], ["Se", "16e", 0.3821, 0.3821, 0.3821], ["Se", "16e", 0.8617, 0.8617, 0.8617]], "relaxed_in": "r²SCAN", "starting_structure": "a calculated one, made by putting other elements into a structure from the Materials Project or the Crystallography Open Database and relaxing it with the learned potential PET-OMat"}, "values": {"conductivity_W_per_m_K": 2.9, "isotopically_pure_conductivity_W_per_m_K": 2.9, "conductivity_in_100_nm_grains_W_per_m_K": 1.8, "frequency_below_which_heat_is_carried_in_100_nm_grains_cm-1": {"50%": 44, "90%": 118}, "percent_of_heat_by_the_lowest_three_branches_in_100_nm_grains": 75, "lattice_thermal_diffusivity_mm2_per_s": 1.5, "isochoric_heat_capacity_MJ_per_m3_K": 1.94, "heat_carriers": {"median_free_path_nm": 51, "median_speed_km_per_s": 2.1, "median_lifetime_ps": 18, "percent_of_heat_capacity_that_carries_half_the_heat": 0.54}, "frequency_below_which_heat_is_carried_cm-1": {"50%": 32, "90%": 100}, "percent_of_heat_by_frequency_cm-1": {"0 to 20": 17, "20 to 40": 40, "40 to 60": 22, "60 to 80": 7, "80 to 100": 4, "100 to 120": 4, "120 to 140": 3, "over 140": 3}, "percent_of_heat_by_branch": {"1": 24, "2": 30, "3": 31, "4": 1, "5": 1, "6": 1, "7 to 42": 13}, "modes_that_carry_the_most_heat": [{"branch": 3, "at": "q = (1/9, 1/9, 1/9)", "equivalent_wavevectors": 8, "frequency_cm-1": 26, "speed_km_per_s": 4.3, "lifetime_ps": 60, "percent_of_heat": 11.7}, {"branch": 3, "at": "q = (1/3, 1/9, 1/9)", "equivalent_wavevectors": 24, "frequency_cm-1": 48, "speed_km_per_s": 3.9, "lifetime_ps": 13, "percent_of_heat": 4.3}, {"branch": 2, "at": "q = (2/9, 0, 0)", "equivalent_wavevectors": 6, "frequency_cm-1": 15, "speed_km_per_s": 2.1, "lifetime_ps": 120, "percent_of_heat": 4.1}, {"branch": 1, "at": "q = (2/9, 0, 0)", "equivalent_wavevectors": 6, "frequency_cm-1": 15, "speed_km_per_s": 2.1, "lifetime_ps": 120, "percent_of_heat": 4.1}, {"branch": 2, "at": "q = (2/9, 2/9, 0)", "equivalent_wavevectors": 12, "frequency_cm-1": 22, "speed_km_per_s": 2.2, "lifetime_ps": 66, "percent_of_heat": 3.8}, {"branch": 2, "at": "q = (1/9, 1/9, 1/9)", "equivalent_wavevectors": 8, "frequency_cm-1": 12, "speed_km_per_s": 2.0, "lifetime_ps": 93, "percent_of_heat": 3.8}, {"branch": 1, "at": "q = (1/9, 1/9, 1/9)", "equivalent_wavevectors": 8, "frequency_cm-1": 12, "speed_km_per_s": 2.0, "lifetime_ps": 93, "percent_of_heat": 3.8}, {"branch": 3, "at": "q = (2/9, 0, 0)", "equivalent_wavevectors": 6, "frequency_cm-1": 29, "speed_km_per_s": 4.1, "lifetime_ps": 30, "percent_of_heat": 3.8}], "heat_capacity_weighted_anharmonic_linewidth_percent_of_frequency": 1.9, "cubic_forces_at_classical_thermal_displacements_percent_of_harmonic": 27, "four_phonon_percent_of_heat_carrying_phonons_scattering": 12, "tunnelling_percent_of_conductivity": 7}, "ground_state": {"method": "r²SCAN", "program": "dft", "energy_above_hull_meV_per_atom": 7, "magnetic_order": "ferrimagnetic"}, "notes_on_the_results": {"notes": ["Its phonons live so long that scattering by electrons, which is left out, may well dominate. So the conductivity may be several times too high, and fall too fast with temperature.", "The conductivity would be 14% higher without four-phonon scattering, and unchanged in the relaxation-time approximation.", "Our own correction for the longest sound waves, which phono3py's mesh samples poorly, gives 15% of the conductivity.", "The grains' walls are taken to scatter every phonon. The conductivity in grains includes 0.20 W/(m K) of tunnelling, which was calculated again with the walls' scattering added to the modes' widths.", "Tunnelling isn't calculated again for the mean values without four-phonon scattering and with one isotope of each element, but is held at 0.20 W/(m K).", "By the fitted force constants, the lowest optical mode at Γ is 78 cm⁻¹, with 57% of its kinetic energy on Ag and 34% on Se (22% on Se2 and 13% on Se1); and the lowest mode of the waves that double the cell, at L, is 45 cm⁻¹, moving the atoms mostly across the wavevector, with 62% of its kinetic energy on Se (37% on Se2 and 25% on Se1), 20% on Cr and 17% on Ag. A mode can be low because its atoms are heavy, so these shares needn't show which atom is held most loosely.", "A separate calculation of its harmonic spectrum, by frozen waves, found no imaginary mode at its own wavevectors.", "The remaining notes are on the crystal's structure and ground state.", "The Co ions lie on a symmetry axis and, by a rough count from the net moment, may have their d level partly filled, and no run started from a Jahn–Teller distortion that alternates from ion to ion. So r²SCAN could have missed a gap that needs such a distortion, or an order of the orbitals or charges.", "The ground state's Fermi level lies about 0.4 eV below a gap of about 0.4 eV, with 1 hole between them for every 14 atoms."]}, "run_times": {"this_property": ["Drawing of randomly displaced supercells: 1 s on 4 vCPUs (Intel Xeon).", "r²SCAN single point, 60 runs (spin-polarised): from 65 s (42 atoms, 24 k-points) to 4.1 min (70 atoms, 16 k-points) on 16 vCPUs (AMD EPYC), summing to 2.3 h.", "phono3py and FourPhonon, phonon Boltzmann transport with three-phonon scattering and randomly sampled four-phonon processes, after a fit of force constants to given forces (14 atoms, 729 three-phonon q-points): 80 s on 16 vCPUs (AMD EPYC).", "Together these used 36 vCPU-hours."]}}